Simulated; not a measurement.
{"formula": "Ni5PtZn6", "space_group": "Cmmm", "property": "Bader charges", "method": {"name": "r²SCAN, with Bader's analysis of the density", "program": "our DFT code", "known_error": "In our tests on over 100 crystals, our DFT code's and VASP's mean charges of an element differed by 0.01 e in the median, and by about 0.3 e at most, in perchlorates, where our DFT code's match a calculation with all the electrons."}, "notes": ["Sites are numbered by element in the order of the structure's list, and are given only where an element's atoms differ by 0.05 e or more.", "A Bader charge is not an oxidation state: in a salt it's usually smaller, and in an alloy it also counts how the atoms share the space.", "Our own script averages the atoms' charges, and gives any maximum of the density on a bond between two like atoms of a non-metal or metalloid to those atoms.", "Electrons between the atoms, as in an electride, count as an atom's unless the density has a maximum there.", "The values leave out spin–orbit coupling."], "structure": {"cell": {"a": 3.845, "b": 11.554, "c": 6.509}, "sites": [["Ni", "2a", 0, 0, 0], ["Ni", "4i", 0, 0.3329, 0], ["Ni", "4j", 0, 0.3308, 0.5], ["Pt", "2d", 0, 0, 0.5], ["Zn", "4l", 0, 0.5, 0.2377], ["Zn", "8n", 0, 0.1701, 0.2443]], "relaxed_in": "r²SCAN", "starting_structure": "a calculated one from the Alexandria database"}, "values": {"mean_charges_e": {"Ni": -0.19, "Pt": -0.94, "Zn": 0.31}, "charges_of_unlike_sites_e": {"Ni1": -0.21, "Ni2": -0.25, "Ni3": -0.12, "Zn1": 0.36, "Zn2": 0.29}, "mean_basin_volumes_Å3": {"Ni": 12.1, "Pt": 18.3, "Zn": 11.0}}, "ground_state": {"method": "r²SCAN", "program": "our DFT code", "energy_above_hull_meV_per_atom": 9, "magnetic_order": "none"}, "run_times": {"this_property": ["Our DFT code, r²SCAN single point with Bader charges (12 atoms, 600 k-points): 62 s on 4 vCPUs (AMD EPYC)."]}}